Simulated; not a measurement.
{"material": "amorphous SiO₂/largely crystalline HfO₂ with an oxide layer of 50% Li and 50% Sr", "family": "dipole layers between amorphous silica and largely crystalline hafnia", "design": {"dopant": "Sr", "codopant": "Li", "share": 50}, "added_cations_1e14_per_cm2": {"Li": 3.63, "Sr": 3.63}, "method": "Learned potentials made this structure. NEP89 quenched the two films, and PET-MAD relaxed them, and then, with every mass set to 25 u, melted the middle of the stack at 5000 K, held it at 3200 K for 4.5 ps, cooled it to 1400 K in 9 ps and then to 100 K, and relaxed it. r²SCAN at 500 eV (PAW, Γ point, dipole correction) then relaxed it for up to 12 steps, towards 0.12 eV/Å. Atoms tagged 0 stayed where the potentials put them, and those tagged 2 moved as one body. The undoped stacks' and crystalline oxides' values were calculated beforehand in the DFT code, with the same PAW files. A threshold shift is the vacuum step of a blank, which is the same stack with a layer of HfO₂, less this stack's.", "check_against_measurements": "This method missed its check: for six elements, differences between mean shifts were 0.32 V off, where 0.25 was allowed and predicting no change gives 0.44. That supports a large change's direction, and not its size. The other quantities are unchecked. No measured shift was compared for Li. Measured with Sr alone, in other stacks: the most negative of five caps of unknown dose (Kirsch et al., Applied Physics Letters, 2008), whose shifts were 0.25 to 0.6 V in size (Sivasubramani et al., VLSI Symposium 2007).", "limits": "There is no silicon channel, gate metal or fixed charge, and the layer was put at the interface by hand. The potentials have no explicit long-range electrostatics. PET-MAD's energies favour large dipoles more than r²SCAN's do, so it probably exaggerates differences between layers. The slab's free faces can set its gap. The melt's height is fixed by an assumed volume for each oxide, which the added thickness mostly repeats.", "note": "This is one small glass. Its step scatters from glass to glass by 0.6 to 1.2 V, depending on the layer, so only the mean of many is a prediction. A state's shares are as the DFT code divides it among the atoms, and another division would give other shares.", "zero_of_the_shifts": "The blank only adds HfO₂ to HfO₂, which should shift nothing, yet its vacuum step lies 0.26 ± 0.05 V from that of the stack with no layer, for an unknown cause. So the zero of these shifts is unsure by about that much, and those from the blank were mostly more negative than the measured ones.", "threshold_shift_of_all_cells_V": {"mean": -0.884, "standard_error": 0.082, "cells": 128, "mean_from_the_stack_with_no_layer": -0.619}, "r2SCAN": {"vacuum_step_hafnia_less_silica_eV": -1.432, "slab_gap_eV": 3.975, "highest_filled_state_shares": {"Si": 0.0, "O": 0.92, "Hf": 0.01, "Sr": 0.02, "Li": 0.05}, "lowest_empty_state_shares": {"Si": 0.0, "O": 0.4, "Hf": 0.6, "Sr": 0.0, "Li": 0.0}, "threshold_shift_V": -0.363, "largest_force_left_eV_per_angstrom": 0.101, "dopants": {"Li": {"effective_coordination_number": 3.06, "oxygen_bond_angstrom": 1.958, "share_of_its_oxygens_on_Si": 0.33, "share_of_its_oxygens_on_Hf": 0.78}, "Sr": {"effective_coordination_number": 5.5, "oxygen_bond_angstrom": 2.552, "share_of_its_oxygens_on_Si": 0.47, "share_of_its_oxygens_on_Hf": 0.58}}, "Si_O_Si_bridges": 45, "oxygens_on_one_Si": 6, "O_O_bonds": 0}, "structure_from_the_learned_potentials": {"cell_angstrom": [10.5, 10.5, 28.0], "elements": "Si O O Si O O Si O O O O O O O O O O O Si Si O Si O O O O Si Si O O Si O O Si Si O Si O Si Si O O O O Si Si O O O O O O O Si Si O O O Si Si Si O O Si O O O Si O O O Si O O O O Hf O O O O Hf O O O O Hf O O O O O O Hf O Hf O O Hf O O O O Hf Hf Hf Hf Hf O Hf Hf Hf Hf O Hf Hf Hf O Hf O O O O Hf O Hf O O O O O O O O O O Hf O O Hf O Hf O O O O Sr O Sr O O Li Li O Li Sr Sr Li", "tags": "00100110100011011001000010011011101100100111100001101101110010010111010111121121111211222212122221221222112121112122112211122111221212221122211211111111111111", "positions_angstrom": [[9.808, 4.388, 6.15], [6.827, 3.411, 7.943], [9.463, 6.237, 12.227], [0.954, 9.727, 6.597], [6.502, 7.398, 5.601], [5.048, 6.891, 9.922], [3.073, 4.549, 9.374], [2.878, 5.903, 8.505], [8.617, 7.41, 9.959], [0.759, 0.532, 5.611], [5.803, 4.938, 6.153], [9.678, 7.114, 7.605], [5.591, 6.178, 12.445], [4.242, 1.161, 11.768], [9.866, 4.404, 7.764], [2.961, 8.235, 9.52], [9.618, 1.307, 12.042], [4.779, 7.23, 7.438], [6.358, 0.833, 6.585], [8.539, 0.237, 11.31], [8.28, 4.0, 5.755], [10.03, 7.358, 6.042], [0.396, 3.266, 5.657], [7.738, 0.859, 7.484], [6.216, 4.661, 10.263], [0.888, 8.255, 5.916], [6.811, 3.658, 6.347], [9.951, 6.857, 10.76], [2.236, 9.955, 11.35], [4.859, 0.7, 7.301], [0.102, 4.198, 9.185], [2.774, 7.625, 12.306], [5.78, 3.073, 12.547], [3.263, 0.778, 7.735], [5.832, 3.511, 9.198], [3.64, 4.932, 10.887], [3.914, 7.117, 8.781], [10.159, 9.804, 7.619], [5.768, 1.791, 11.53], [6.037, 6.415, 6.796], [4.265, 3.652, 8.762], [10.192, 5.275, 14.615], [5.916, 2.104, 9.967], [1.676, 3.781, 9.19], [5.163, 5.685, 11.003], [0.844, 1.93, 6.462], [7.196, 6.24, 7.955], [6.655, 10.052, 5.604], [10.175, 5.834, 5.475], [1.67, 1.96, 11.388], [0.027, 5.594, 9.968], [2.39, 1.992, 7.025], [0.609, 7.964, 10.814], [2.829, 0.885, 10.927], [7.415, 8.677, 5.998], [8.629, 9.391, 12.138], [9.96, 3.046, 10.141], [3.154, 0.951, 9.347], [9.21, 0.554, 8.131], [8.287, 7.394, 8.373], [0.122, 2.477, 11.513], [6.299, 2.237, 5.74], [8.869, 8.301, 5.354], [2.212, 8.34, 11.003], [10.222, 1.77, 7.661], [8.117, 4.187, 13.26], [7.034, 0.801, 11.755], [6.782, 3.434, 13.866], [7.6, 8.695, 7.64], [8.916, 0.324, 9.721], [2.43, 9.941, 7.265], [9.588, 4.867, 13.196], [6.302, 2.713, 18.742], [9.724, 8.775, 15.343], [4.803, 8.2, 17.251], [6.317, 8.882, 22.635], [6.329, 4.141, 17.091], [2.509, 7.678, 18.207], [2.818, 8.884, 22.637], [9.996, 2.488, 18.315], [7.688, 8.236, 17.711], [9.581, 9.254, 17.199], [7.93, 2.874, 16.877], [4.563, 6.479, 20.632], [0.046, 2.47, 15.53], [8.115, 0.212, 16.9], [4.561, 2.481, 22.209], [9.815, 6.443, 22.594], [1.065, 9.204, 20.824], [2.815, 3.63, 22.646], [8.151, 5.337, 16.869], [6.312, 1.188, 22.58], [4.46, 5.452, 16.893], [2.815, 10.319, 21.103], [1.057, 1.233, 20.624], [6.317, 10.319, 21.107], [4.561, 1.228, 20.623], [10.097, 7.554, 18.115], [9.816, 10.323, 21.11], [9.817, 8.886, 22.641], [9.796, 5.218, 19.043], [4.566, 9.202, 20.818], [8.065, 1.232, 20.627], [4.567, 7.735, 22.213], [1.066, 1.117, 18.56], [8.02, 1.545, 18.466], [1.062, 2.481, 22.214], [2.961, 4.046, 16.9], [6.31, 3.63, 22.636], [1.085, 6.282, 18.548], [8.236, 6.475, 18.468], [9.768, 3.788, 16.728], [8.068, 7.735, 22.214], [6.609, 9.246, 14.962], [6.313, 5.07, 21.113], [2.814, 5.07, 21.119], [4.335, 6.687, 18.459], [4.689, 2.854, 16.89], [1.066, 7.737, 22.219], [9.813, 1.191, 22.584], [6.298, 5.606, 18.802], [2.506, 2.43, 18.039], [9.74, 0.022, 19.011], [9.815, 5.073, 21.12], [8.068, 6.481, 20.632], [2.887, 9.224, 16.576], [1.004, 10.208, 17.071], [6.295, 0.139, 18.88], [8.066, 3.955, 20.826], [8.069, 9.204, 20.821], [2.878, 5.213, 18.987], [2.815, 6.442, 22.59], [6.905, 1.971, 14.478], [2.811, 1.188, 22.574], [1.064, 3.957, 20.832], [6.318, 6.44, 22.584], [6.316, 9.507, 16.849], [2.686, 10.436, 14.97], [4.56, 3.952, 20.821], [8.063, 2.484, 22.214], [9.812, 3.632, 22.646], [4.584, 1.428, 18.442], [2.888, 0.1, 19.001], [1.061, 6.484, 20.636], [2.408, 7.775, 15.354], [0.142, 3.731, 12.579], [7.449, 7.653, 13.324], [6.088, 4.392, 14.975], [8.566, 0.371, 14.396], [2.825, 3.803, 14.978], [1.058, 4.943, 17.027], [1.043, 3.676, 14.44], [2.429, 8.966, 13.76], [4.61, 0.216, 16.811], [0.41, 7.209, 15.123], [4.368, 1.638, 14.695], [3.696, 6.032, 14.033], [1.173, 0.909, 15.467]]}, "structure_after_r2SCAN": {"cell_angstrom": [10.5, 10.5, 28.0], "elements": "Si O O Si O O Si O O O O O O O O O O O Si Si O Si O O O O Si Si O O Si O O Si Si O Si O Si Si O O O O Si Si O O O O O O O Si Si O O O Si Si Si O O Si O O O Si O O O Si O O O O Hf O O O O Hf O O O O Hf O O O O O O Hf O Hf O O Hf O O O O Hf Hf Hf Hf Hf O Hf Hf Hf Hf O Hf Hf Hf O Hf O O O O Hf O Hf O O O O O O O O O O Hf O O Hf O Hf O O O O Sr O Sr O O Li Li O Li Sr Sr Li", "tags": "00100110100011011001000010011011101100100111100001101101110010010111010111121121111211222212122221221222112121112122112211122111221212221122211211111111111111", "positions_angstrom": [[9.808, 4.388, 6.15], [6.827, 3.411, 7.943], [9.476, 6.182, 12.234], [0.954, 9.727, 6.597], [6.502, 7.398, 5.601], [5.043, 6.872, 9.92], [3.069, 4.544, 9.368], [2.878, 5.903, 8.505], [8.606, 7.376, 9.961], [0.759, 0.532, 5.611], [5.803, 4.938, 6.153], [9.678, 7.114, 7.605], [5.614, 6.104, 12.423], [4.225, 1.035, 11.709], [9.866, 4.404, 7.764], [2.959, 8.242, 9.48], [9.564, 1.272, 11.991], [4.779, 7.23, 7.438], [6.358, 0.833, 6.585], [8.516, 0.172, 11.263], [8.28, 4.0, 5.755], [10.03, 7.358, 6.042], [0.396, 3.266, 5.657], [7.738, 0.859, 7.484], [6.226, 4.631, 10.241], [0.888, 8.255, 5.916], [6.811, 3.658, 6.347], [9.937, 6.81, 10.755], [2.194, 9.876, 11.328], [4.859, 0.7, 7.301], [0.098, 4.158, 9.172], [2.79, 7.498, 12.203], [5.723, 2.991, 12.391], [3.263, 0.778, 7.735], [5.824, 3.486, 9.185], [3.644, 4.904, 10.878], [3.914, 7.117, 8.781], [10.159, 9.804, 7.619], [5.732, 1.678, 11.423], [6.037, 6.415, 6.796], [4.265, 3.652, 8.762], [10.114, 5.021, 14.564], [5.881, 2.042, 9.877], [1.675, 3.771, 9.184], [5.168, 5.649, 10.979], [0.844, 1.93, 6.462], [7.196, 6.24, 7.955], [6.655, 10.052, 5.604], [10.175, 5.834, 5.475], [1.635, 1.87, 11.35], [-0.016, 5.524, 9.985], [2.39, 1.992, 7.025], [0.601, 7.904, 10.772], [2.793, 0.796, 10.902], [7.415, 8.677, 5.998], [8.651, 9.336, 12.083], [9.946, 2.958, 10.057], [3.134, 0.92, 9.337], [9.21, 0.554, 8.131], [8.287, 7.394, 8.373], [0.092, 2.397, 11.434], [6.299, 2.237, 5.74], [8.869, 8.301, 5.354], [2.199, 8.271, 10.955], [10.222, 1.77, 7.661], [8.086, 4.061, 13.06], [6.987, 0.685, 11.639], [6.749, 3.316, 13.677], [7.6, 8.695, 7.64], [8.917, 0.274, 9.694], [2.43, 9.941, 7.265], [9.549, 4.744, 13.097], [6.296, 2.425, 18.516], [9.607, 8.506, 15.086], [4.787, 7.919, 17.032], [6.301, 8.576, 22.375], [6.322, 3.874, 16.877], [2.49, 7.378, 18.015], [2.802, 8.579, 22.377], [10.013, 2.19, 18.012], [7.674, 7.958, 17.479], [9.545, 8.958, 16.948], [7.922, 2.612, 16.654], [4.547, 6.173, 20.372], [-0.037, 2.187, 15.206], [8.099, -0.052, 16.693], [4.546, 2.176, 21.948], [9.799, 6.137, 22.333], [1.049, 8.898, 20.563], [2.799, 3.324, 22.386], [8.129, 5.069, 16.623], [6.297, 0.883, 22.319], [4.401, 5.187, 16.639], [2.8, 10.013, 20.843], [1.041, 0.928, 20.364], [6.301, 10.014, 20.846], [4.545, 0.923, 20.363], [10.094, 7.216, 17.757], [9.8, 10.018, 20.849], [9.801, 8.581, 22.381], [9.778, 4.927, 18.79], [4.55, 8.896, 20.557], [8.05, 0.927, 20.367], [4.551, 7.43, 21.953], [1.04, 0.821, 18.307], [8.032, 1.279, 18.232], [1.047, 2.176, 21.953], [2.957, 3.733, 16.668], [6.294, 3.324, 22.376], [1.067, 5.964, 18.29], [8.23, 6.192, 18.214], [9.744, 3.54, 16.422], [8.052, 7.43, 21.954], [6.518, 9.156, 14.777], [6.297, 4.764, 20.852], [2.798, 4.765, 20.859], [4.303, 6.395, 18.215], [4.698, 2.584, 16.658], [1.05, 7.432, 21.958], [9.797, 0.885, 22.324], [6.28, 5.311, 18.546], [2.521, 2.105, 17.809], [9.729, -0.281, 18.763], [9.799, 4.767, 20.86], [8.052, 6.176, 20.371], [2.866, 8.978, 16.425], [0.948, 9.933, 16.809], [6.284, -0.148, 18.646], [8.05, 3.65, 20.566], [8.053, 8.898, 20.561], [2.861, 4.902, 18.735], [2.8, 6.137, 22.33], [6.889, 1.849, 14.266], [2.795, 0.882, 22.314], [1.048, 3.651, 20.571], [6.302, 6.134, 22.324], [6.283, 9.255, 16.674], [2.688, 10.168, 14.804], [4.545, 3.647, 20.561], [8.047, 2.178, 21.953], [9.797, 3.327, 22.386], [4.561, 1.164, 18.214], [2.862, -0.238, 18.727], [1.045, 6.178, 20.376], [2.353, 7.52, 15.217], [0.142, 3.679, 12.45], [7.481, 7.598, 13.271], [6.07, 4.256, 14.798], [8.6, 0.311, 14.297], [2.822, 3.496, 14.754], [1.054, 4.588, 16.807], [1.057, 3.411, 14.203], [2.428, 8.699, 13.663], [4.588, -0.048, 16.614], [0.378, 7.002, 14.925], [4.413, 1.315, 14.499], [3.739, 5.803, 13.959], [1.169, 0.643, 15.202]]}, "run_times": ["melt and quench of 2 cells with the learned potential PET-MAD, 64 runs (158 atoms): 2,682 to 5,552 s each on 4 vCPUs (AMD EPYC, Intel Xeon).", "r²SCAN relaxation, 128 runs (158 atoms): 75 to 1,528 s each on 16 vCPUs (AMD EPYC, Intel Xeon).", "HSE06 single point, 4 runs (158 atoms): 374 to 922 s each on 16 vCPUs (AMD EPYC, Intel Xeon)."]}